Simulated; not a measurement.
{"formula": "CrMoO4", "space_group": "Cmmm", "property": "magnetic ordering temperature, exchange couplings and magnons", "method": {"name": "r²SCAN+U (U = 1 eV on Cr and 2.7 eV on Mo) fit to collinear orders' energies, with a classical Monte Carlo", "program": "The DFT code and UppASD 6.0.2", "known_error": "On oxides and fluorides with a U it was mostly too low, and came within a quarter of the measured ordering temperature for 7 of 9 in our first test but only 1 of 11 in a second, where it gave 0.1 to 2 times the measured one, and it was far too high for a ferromagnetic iodide."}, "notes": ["The couplings are from the energies of collinear orders, with the relaxed crystal held. 40 runs were made, in cells of up to 24 atoms. The k-meshes have 250 to 900 points.", "The Curie–Weiss temperature is much rougher than an ordering temperature, and can have the wrong sign where couplings compete.", "A coupling's neighbours are the number of such pairs that an atom of its first site has, on average.", "With a U the couplings and magnons may still be too strong. Classical spins order too low, which can hide that in the temperature.", "The remaining notes are on the crystal's structure and ground state.", "The gap in r²SCAN+U may be too narrow, but a U on Mo or W can also open a gap in a crystal that is really a metal.", "r²SCAN+U can choose the wrong magnetic order, or give one to a crystal that really has none."], "caution": "The crystal's structure or ground state is in some doubt; see the notes after the results.", "values": {"curie_temperature_K": 178, "mean_field_temperature_K": 249, "curie_weiss_temperature_K": 159, "model_keeps_the_order": true, "magnon_bandwidth_meV": 170, "spin_wave_stiffness_meV_Å2": 91, "exchange_stiffness_pJ_per_m": 2.3, "mean_spins_with_what_they_induce_μB": {"Cr": 3.0, "Mo": 1.0}, "chief_couplings": [{"pair": "Cr–Cr", "distance_Å": 3.08, "neighbours": 2, "J_meV": 5.7}, {"pair": "Cr–Cr", "distance_Å": 4.54, "neighbours": 4, "J_meV": 0.27}, {"pair": "Cr–Cr", "distance_Å": 5.49, "neighbours": 8, "J_meV": -0.35}, {"pair": "Cr–Cr", "distance_Å": 6.16, "neighbours": 2, "J_meV": -0.5}, {"pair": "Cr–Cr", "distance_Å": 6.36, "neighbours": 2, "J_meV": -1.0}, {"pair": "Cr–Cr", "distance_Å": 6.48, "neighbours": 2, "J_meV": -0.6}, {"pair": "Cr–Cr", "distance_Å": 7.07, "neighbours": 4, "J_meV": -0.6}, {"pair": "Mo–Mo", "distance_Å": 3.08, "neighbours": 2, "J_meV": 3.3}, {"pair": "Mo–Mo", "distance_Å": 5.49, "neighbours": 8, "J_meV": 0.06}, {"pair": "Mo–Mo", "distance_Å": 6.16, "neighbours": 2, "J_meV": -1.1}, {"pair": "Mo–Mo", "distance_Å": 6.48, "neighbours": 2, "J_meV": -3.1}, {"pair": "Mo–Mo", "distance_Å": 7.18, "neighbours": 4, "J_meV": -0.26}, {"pair": "Cr–Mo", "distance_Å": 3.53, "neighbours": 4, "J_meV": 5.8}, {"pair": "Cr–Mo", "distance_Å": 3.59, "neighbours": 4, "J_meV": 9.9}, {"pair": "Cr–Mo", "distance_Å": 5.61, "neighbours": 4, "J_meV": 0.04}, {"pair": "Cr–Mo", "distance_Å": 5.64, "neighbours": 4, "J_meV": 0.17}]}, "structure": {"cell": {"a": 6.363, "b": 6.484, "c": 3.079}, "sites": [["Cr", "2a", 0, 0, 0], ["Mo", "2c", 0.5, 0, 0.5], ["O", "4h", 0.1997, 0, 0.5], ["O", "4i", 0, 0.3033, 0]], "relaxed_in": "r²SCAN+U (U = 1 eV on Cr and 2.7 eV on Mo)", "starting_structure": "a calculated one from the Materials Project"}, "ground_state": {"method": "r²SCAN+U", "program": "dft", "energy_above_hull_meV_per_atom": 0, "magnetic_order": "ferromagnetic"}, "notes_on_the_results": {"notes": ["They are fitted to E = −Σ J e·e over pairs of unit vectors, so a positive J favours parallel spins. There are 22 couplings, out to 7.4 Å, which take in those of longer bonds. Of the couplings, 6 are too small to tell from none, and taken as none. The fit misses the energies by 0.07 meV per spin, where those energies span 64 meV per spin.", "All of one atom's couplings add up to: Cr +67.1, Mo +61.5 meV.", "In the model this order is stable against every small turn, so no spiral, canting or other order lies lower.", "The magnons are from linear spin-wave theory without anisotropy. Their stiffness is the geometric mean of three principal values that run from 74 to 120 meV Å².", "With the same couplings, quantum spins that all had one S would have mean-field and Curie–Weiss temperatures (S + 1)/S times as large as these classical ones. But the model's moments differ in size, and if the real spins do too, no such factor holds.", "The remaining notes are on the crystal's structure and ground state.", "A U works against bonds between atoms of Mo or W, and favours moments in their place: in our tests with r²SCAN, it removed the pairs of MoO₂'s measured structure, and took the real La₂Mo₂O₇ from 9 to 67 meV per atom above the hull. Here such atoms have moments and lie near enough to bond, so those moments, the structure and any gap may be false, and the crystal may seem more stable than it is."]}, "run_times": {"this_property": ["r²SCAN+U single point, 40 runs (spin-polarised): from 8 s (12 atoms, 480 k-points) to 87 s (24 atoms, 250 k-points) on 16 vCPUs (Intel Xeon), summing to 23 min.", "UppASD, classical Heisenberg Monte Carlo temperature scan with the model's ground state and spin waves (2 spins and 37 couplings per cell, supercells of some thousands of spins): 26 s on 16 vCPUs (AMD EPYC).", "Together these used 6.4 vCPU-hours."]}}